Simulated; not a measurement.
{"formula": "TiF4", "space_group": "Pnma", "property": "point defect", "of": {"defect": "F vacancy", "site": ["F", "4c", 0.296, 0.25, 0.4189]}, "method": {"name": "DD-RSH-CAM supercell at one k-point, with the atoms held where r²SCAN+rVV10 left them after a search in PBEsol, and corrected for its size", "program": "VASP 6.6.1, with our DFT code for the band gap and the permittivities, and pydefect 0.10.1 for the correction", "known_error": "Seven anion vacancies' levels were 0.2 eV from measured ones on average."}, "notes": ["VASP then ran DD-RSH-CAM on three of the defect's structures and on the perfect cell, with the atoms held. Those are the states that were stable in r²SCAN or might become so, and the hybrid hasn't tested any other charge. The valence-band top is the perfect cell's highest level, moved by r²SCAN's step from its k-point to the true top, and the gap of 10.3 eV is DD-RSH-CAM's by our DFT code. DD-RSH-CAM's share of exact exchange falls from 100% at short range to 40% at long range, which is the inverse of the crystal's electronic permittivity, and is half way between at 0.4 Å. Where a band edge is made of d levels whose shell isn't full, DD-RSH-CAM's gap can be far too wide: by 1 to 3 eV in the monoxides from MnO to NiO (Liu et al., 2020, J. Phys.: Condens. Matter 32, 015502). In our tests it is 0.7 eV too wide in TiO₂, whose shell is empty, and in LiCoO₂, whose cobalt has no moment, it is 6.5 eV where HSE06 gives 4.2.", "The exact exchange is cut off at 8.3 Å, the radius of a sphere of the supercell's volume, but the nearest images lie only 9.4 Å apart. A bond's or an ion's electrons spread over an Å or two, so they partly exchange with their own copies, which lowers the valence band, and can put a level in DD-RSH-CAM too high in the gap by perhaps 0.2 eV.", "The remaining notes are on the crystal's structure and ground state.", "A real form can lie above another if it is made at high pressure or temperature. DFT can also misrank two forms, as r²SCAN puts rutile above anatase, and hcp Co above bcc.", "The gap of a halide in r²SCAN+rVV10 is typically 25 to 35% too narrow, by our tests."], "caution": "Some of these results are doubtful; see the notes after them.", "values": {"stable_charges": null, "transition_levels": null}, "structure": {"cell": {"a": 22.131, "b": 3.859, "c": 9.401}, "sites": [["Ti", "4c", 0.0732, 0.25, 0.1434], ["Ti", "4c", 0.0983, 0.25, 0.5522], ["Ti", "4c", 0.2366, 0.25, 0.297], ["F", "4c", 0.0242, 0.25, 0.6169], ["F", "4c", 0.0694, 0.25, 0.3549], ["F", "4c", 0.0895, 0.25, 0.9633], ["F", "4c", 0.1386, 0.25, 0.7114], ["F", "4c", 0.1606, 0.25, 0.1847], ["F", "4c", 0.1769, 0.25, 0.4511], ["F", "4c", 0.2715, 0.25, 0.7992], ["F", "4c", 0.2753, 0.25, 0.1348], ["F", "4c", 0.296, 0.25, 0.4189], ["F", "4c", 0.3997, 0.25, 0.0345], ["F", "4c", 0.4218, 0.25, 0.6605], ["F", "4c", 0.4943, 0.25, 0.365]], "relaxed_in": "r²SCAN+rVV10", "starting_structure": "a calculated one from the Materials Project"}, "ground_state": {"method": "r²SCAN+rVV10", "program": "our DFT code", "energy_above_hull_meV_per_atom": 9, "magnetic_order": "none"}, "notes_on_the_results": {"notes": ["Charges from +1 to −1 were calculated, in a supercell of 180 atoms whose images lie 9.4 Å apart. There, at one mean-value k-point, away from Γ, VASP relaxed six defect structures with PBEsol, and then, with r²SCAN+rVV10, the best at each charge that the defect held. A relaxation stops, often at its first step in the second functional, once it is predicted to gain under 4 meV more in the first or 8 meV in the second, and that gain is counted. One that runs out of steps may have up to 50 meV left. The size correction (after Kumagai and Oba) uses a static permittivity of 5 to 22 by axis. Of three sites it is on the one that is lowest at a charge of +1, by 0.06 and 0.73 eV in PBEsol. Its other charges were started only there, and on another site its levels may differ. Of the twelve sites that F has, only three were calculated.", "Its levels in DD-RSH-CAM aren't settled, since the exact exchange reaches too far for a supercell of this shape.", "Counting from the valence-band top, the study from r²SCAN+rVV10's energies, in HSE06's gap of 6.5 eV, has (+1/0) at 5.13 eV; (0/−1) at 6.04 eV. That puts (+1/0) 1.33 eV and (0/−1) 0.42 eV below HSE06's conduction-band bottom. Not all of that study's levels are settled.", "These further numbers aren't settled. By DD-RSH-CAM's own states, at +1, 0 and −1, (+1/0) lies 3.63 eV below the conduction-band bottom.", "The remaining notes are on the crystal's structure and ground state.", "The crystal lies 9 meV per atom above another structure of this formula, one from our own calculations in space group P-42_1m."]}, "run_times": {"this_property": ["Our DFT code, r²SCAN DFPT permittivity and Born charges with their ground state (60 atoms, 12 k-points, further k-points of its own for the field's response): 75 s on 16 vCPUs (AMD EPYC).", "Our DFT code, RPA@r²SCAN dielectric matrix at one q-point with its ground state (60 atoms, 2 k-points, 3,349 empty bands, 100 eV screening cutoff): 8.3 min on 16 vCPUs (Intel Xeon).", "Our DFT code, DD-RSH-CAM single point (60 atoms, 10 k-points): 4.8 min on 32 vCPUs (Intel Xeon).", "Our DFT code, DD-RSH-CAM's screened stand-in single point with band energies (60 atoms, 10 k-points, bands at 1 k-point): 5.9 min on 32 vCPUs (Intel Xeon).", "Our DFT code, r²SCAN single point (60 atoms, 12 k-points): 35 s on 4 vCPUs (AMD EPYC).", "Our DFT code, r²SCAN single point (60 atoms, 48 k-points): 28 s on 16 vCPUs (AMD EPYC).", "Our DFT code, r²SCAN single point with band energies, 3 runs (60 atoms, 12 k-points): from 11 s (bands at 6 k-points) to 40 s (bands at 49 k-points) on 16 vCPUs (AMD EPYC), summing to 65 s.", "Our DFT code, HSE06 single point with band energies (60 atoms, 10 k-points, bands at 1 k-point): 3.5 min on 32 vCPUs (AMD EPYC).", "Our DFT code, r²SCAN single point with band energies (60 atoms, 24 k-points, bands at 4 k-points): 15 s on 16 vCPUs (AMD EPYC).", "Our DFT code, r²SCAN DFPT Γ-point phonons, permittivity and Born charges with their ground state (60 atoms, 12 k-points, further k-points of its own for the field's response): 4.1 min on 16 vCPUs (AMD EPYC).", "pydefect, finite-size charge corrections, 8 runs: 3 to 6 s each on 4 vCPUs, summing to 40 s.", "Its runs, timed or not, include those on the perfect crystal, and the semilocal search for the defect's structures."]}}